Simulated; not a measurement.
{"formula": "CaHfBi2", "space_group": "R3m", "property": "band gap", "method": {"name": "HSE06, without phonons or spin–orbit coupling, but for the values that name the coupling", "program": "dft", "known_error": "In our tests HSE06 closed several narrow gaps, of up to 0.3 eV, and an optical one of 0.75 eV. A zero can also be false where the real crystal has a lower symmetry."}, "structure": {"cell": {"a": 4.264, "c": 22.689}, "sites": [["Ca", "3a", 0, 0, 0], ["Hf", "3a", 0, 0, 0.1696], ["Bi", "3a", 0, 0, 0.576], ["Bi", "3a", 0, 0, 0.7604]], "relaxed_in": "r²SCAN+rVV10", "starting_structure": "a calculated one from the Alexandria database"}, "values": {"band_gap_eV": 0.0, "band_gap_with_spin_orbit_eV": 0.0}, "ground_state": {"method": "r²SCAN+rVV10", "program": "dft", "energy_above_hull_meV_per_atom": 55, "band_gap_eV": 0.0, "band_gap_with_spin_orbit_eV": 0.0, "magnetic_order": "none"}, "notes_on_the_results": {"notes": ["When HSE06 is made self-consistent with spin–orbit coupling, there is still no gap.", "The remaining notes are on the crystal's structure and ground state.", "The crystal lies 55 meV per atom above another structure of this formula, one built by analogy with a form of CaHfSb₂, in space group R-3m."]}, "run_times": {"this_property": ["HSE06 single point with band energies (4 atoms, 196 k-points, bands at 3 k-points): 19 s on 16 vCPUs (AMD EPYC).", "r²SCAN+SOC single point with band energies (4 atoms, 256 k-points, with a search for the band edges over many further k-points): 14 s on 16 vCPUs (Intel Xeon).", "HSE06+SOC single point with band energies (4 atoms, 196 k-points, bands at 2 k-points): 4.1 min on 16 vCPUs (Intel Xeon).", "r²SCAN single point, 2 runs (4 atoms): 8 s (81 k-points) and 20 s (2,048 k-points) on 4 vCPUs (Intel Xeon).", "r²SCAN single point with band energies (4 atoms, 400 k-points, bands at 213 k-points): 17 s on 4 vCPUs (Intel Xeon).", "Together these used 77 vCPU-minutes."]}}